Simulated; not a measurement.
{"formula": "SrPdZn4", "space_group": "Pmma", "property": "electric field gradients and quadrupole couplings", "method": {"name": "r²SCAN", "program": "our DFT code", "known_error": "In our tests on 74 crystals, 83 quadrupole couplings of various elements lay typically 10% from the measured ones, and within 25% four times in five, though small ones can be far off."}, "notes": ["The gradients are for atoms at rest. Vzz is the tensor's principal value of largest size. A coupling is the size of eQVzz/h, for the isotope's tabulated quadrupole moment Q (Stone, IAEA, INDC(NDS)-0833, 2021). A site's number counts its element's sites in the structure's order.", "The gradient at Pd is what is left of large parts that cancel. In our repeats of gradients over 0.3 × 10²¹ V/m² that passed our other checks, our DFT code's and VASP's sizes differed by over a quarter at 3 of 36 sites of Pd and 12 of 55 of Pt."], "caution": "Some of these results are doubtful; see the notes after them.", "values": {"sites": {"Sr": {"Vzz_1e21_V_per_m2": 2.25, "asymmetry": 0.96, "isotope": "87Sr", "quadrupole_coupling_size_MHz": 16.6, "highest_NQR_line_MHz": 2.55}, "Pd": {"Vzz_1e21_V_per_m2": 6.36, "asymmetry": 0.79, "isotope": "105Pd", "quadrupole_coupling_size_MHz": 102, "highest_NQR_line_MHz": 27.8}, "Zn1": {"Vzz_1e21_V_per_m2": -8.33, "asymmetry": 0.36, "Vzz_axis": "towards a neighbouring Pd", "isotope": "67Zn", "quadrupole_coupling_size_MHz": 24.6, "highest_NQR_line_MHz": 7.19}, "Zn2": {"Vzz_1e21_V_per_m2": -2.18, "asymmetry": 0.17, "Vzz_axis": "along c", "isotope": "67Zn", "quadrupole_coupling_size_MHz": 6.42, "highest_NQR_line_MHz": 1.91}, "Zn3": {"Vzz_1e21_V_per_m2": 4.01, "asymmetry": 0.39, "Vzz_axis": "along c", "isotope": "67Zn", "quadrupole_coupling_size_MHz": 11.8, "highest_NQR_line_MHz": 3.45}}}, "structure": {"cell": {"a": 7.783, "b": 4.085, "c": 7.431}, "sites": [["Sr", "2e", 0.25, 0, 0.4009], ["Pd", "2e", 0.25, 0, 0.801], ["Zn", "2a", 0, 0, 0], ["Zn", "2f", 0.25, 0.5, 0.0564], ["Zn", "4j", 0.0505, 0.5, 0.7544]], "relaxed_in": "r²SCAN", "starting_structure": "a calculated one from the Alexandria database"}, "ground_state": {"method": "r²SCAN", "program": "our DFT code", "energy_above_hull_meV_per_atom": 90, "magnetic_order": "none"}, "notes_on_the_results": {"notes": ["At Zn2, a coarser mesh of k-points changes the gradient by 8%.", "At Sr and Pd, a coarser mesh of k-points may change the gradient by up to a quarter, or by 0.04 × 10²¹ V/m² where it is small.", "Where the asymmetry is near 1, Vzz's sign and axis say little."]}, "run_times": {"this_property": ["Our DFT code, r²SCAN single point with electric field gradients (12 atoms, 792 k-points): 21 s on 16 vCPUs (AMD EPYC).", "Our DFT code, r²SCAN single point with electric field gradients (12 atoms, 360 k-points): 31 s on 4 vCPUs (AMD EPYC).", "Together these used 7.7 vCPU-minutes."]}}